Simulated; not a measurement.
{"formula": "CaZn2In", "space_group": "Pmma", "property": "surface energy and work function", "of": {"face": "(1 0 0)", "termination": "half a plane of Zn, with CaZnIn at 1.30 Å beneath it as cut"}, "method": {"name": "r²SCAN on a slab", "program": "dft", "known_error": "In our r²SCAN tests, work functions were 0.2 eV too low on average and up to 0.7 (37 faces of 16 crystals), and five elements' mean surface energies within 21% of measurement; compounds' are untested."}, "notes": ["The surface stress is rough: in our test on one face of a metal, it went from 0.8 to 1.9 N/m with the mesh and the thickness.", "The cut leaves half of one plane on each side, and a face that ends in a whole plane can have very different values.", "The slab is bare and stoichiometric. A learned potential (PET-OMat) chose its cut and starting positions, from which r²SCAN relaxed it. A reconstruction may have been missed, and no other thickness was tried."], "structure": {"cell": {"a": 5.214, "b": 4.267, "c": 7.499}, "sites": [["Ca", "2e", 0.25, 0, 0.3093], ["Zn", "2b", 0, 0.5, 0], ["Zn", "2e", 0.25, 0, 0.9052], ["In", "2f", 0.25, 0.5, 0.6456]], "relaxed_in": "r²SCAN", "starting_structure": "a calculated one, made by putting other elements into a structure from the Materials Project or the Crystallography Open Database and relaxing it with the learned potential PET-OMat", "slab": {"atoms": 48, "thickness_A": 15.6, "surface_cell": {"a": 7.5, "b": 8.53, "gamma": 90.0}}}, "values": {"surface_energy_J_per_m2": 0.87, "work_function_eV": 3.8, "tensile_surface_stress_averaged_over_directions_N_per_m": 1.4, "outer_atoms_move_out_from_slab_middle_A": {"Zn": -0.22}}, "ground_state": {"method": "r²SCAN", "program": "dft", "energy_above_hull_meV_per_atom": 33, "magnetic_order": "none"}, "notes_on_the_results": {"notes": ["The cut breaks 12.5 Ca–In (3.39 Å), 12.5 Ca–Zn (3.06 to 3.41 Å), 12.5 Zn–Zn (2.60 to 2.97 Å), 3.1 Ca–Ca (3.87 Å), 3.1 In–In (3.40 Å) and 3.1 Zn–In (2.96 Å) bonds per nm², for the two new faces together.", "Another cut of this face gives 0.88 J/m², as the mean of its two sides."]}, "run_times": {"this_property": ["The learned potential PET-OMat, first guess at the structure, which DFT may not use (8 atoms): 14 s on 4 vCPUs (AMD EPYC).", "The learned potential PET-OMat, screening and relaxations of candidate slabs, 3 runs (at most 112 atoms): from 37 s (1 face) to 3.2 min (13 faces) on 16 vCPUs (AMD EPYC), summing to 4.5 min.", "r²SCAN relaxation in a fixed cell, 6 runs (cell with vacuum): from 16 s (16 atoms, 63 k-points, 4 steps) to 3.1 min (48 atoms, 20 k-points, 5 steps) on 16 vCPUs, summing to 7.5 min.", "r²SCAN single point, 11 runs: from 6 s (8 atoms, 1,352 k-points) to 2.1 min (48 atoms, 42 k-points, cell with vacuum) on 16 vCPUs, summing to 8.2 min.", "Together these used 5.4 vCPU-hours.", "These runs were for 6 cuts of its faces together."]}}